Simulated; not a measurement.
{"formula": "VO2", "space_group": "Pbca", "property": "relaxed structure and formation energy", "method": {"name": "r²SCAN+U (U = 1 eV on V)", "program": "dft", "known_error": "On oxides and halides with a U in our tests, it missed measured formation enthalpies by 0.03 eV per atom and volumes by 1% on average. Its competing phases and elements may have used any of our builds. Put on one zero, their energies agreed within 0.13 meV per atom in nine of ten, but about one magnetic run in fifty ended in another state."}, "notes": ["A learned potential took the relaxation's first steps, and DFT finished it. No distortion of lower symmetry was looked for, except any that an order of spins or orbitals brings, so the crystal may be unstable against one.", "The hull is built from a list of measured and predicted phases of these elements, in the same method. Most of those were relaxed by a learned potential and then loosely by DFT, which in a few left the potential's cell as it was.", "The energies of the metals with a U, and of O₂, F₂ and Cl₂, each have a shift that is fitted to measured formation enthalpies.", "A label such as O1 counts that element's sites, in the structure's order.", "The formation energy is relative to V's fitted energy and O₂'s fitted energy.", "A real form can lie above another if it is made at high pressure or temperature. DFT can also misrank two forms, as r²SCAN puts rutile above anatase, and hcp Co above bcc.", "In our tests on six oxides and oxyhalides of Ti or V with one d electron, the gap in r²SCAN with a U was 0.1 to 0.7 eV too narrow in three, but about 0.8 too wide in the three whose measured gaps are only 0.1 to 0.2 eV.", "r²SCAN+U can choose the wrong magnetic order, or give one to a crystal that really has none.", "A U can give moments to a compound with one d electron that really has none, as it does the metal SrVO₃, and VO₂, whose ions really pair."], "caution": "Some of these results are doubtful; see the notes after them.", "structure": {"cell": {"a": 5.109, "b": 9.061, "c": 5.32}, "sites": [["V", "8c", 0.1469, 0.129, 0.0916], ["O", "8c", 0.0299, 0.7267, 0.1196], ["O", "8c", 0.1925, 0.5071, 0.3641]], "relaxed_in": "r²SCAN+U (U = 1 eV on V)", "before_relaxation": {"source": "a calculated one from the Materials Project", "space_group": "Pbca", "cell": {"a": 5.1, "b": 9.058, "c": 5.318}, "sites": [["V", "8c", 0.1466, 0.1288, 0.0941], ["O", "8c", 0.0306, 0.7266, 0.1144], ["O", "8c", 0.1884, 0.5071, 0.3582]]}}, "values": {"formation_energy_eV_per_atom": -2.459, "energy_above_hull_meV_per_atom": 6, "band_gap_eV": 0.36, "gap_is_direct": true, "least_direct_gap_eV": 0.36, "density_g_per_cm3": 4.47, "volume_Å3_per_atom": 10.26, "magnetic_order": "ferromagnetic", "kind_of_order_is_decided_in_this_method": true, "net_moment_μB_per_formula_unit": 1.0, "dimensions_of_bonding": 3, "is_polar": false, "nearest_neighbours_Å": {"V–O": 1.74}, "neighbours": {"V": "6 O at 1.74 to 2.07 Å [VO₆ octahedron, uneven bonds, angles 77 to 106°]", "O1": "3 V (1 at 1.88, 1 at 1.95 and 1 at 1.99 Å)", "O2": "3 V (1 at 1.74, 1 at 2.00 and 1 at 2.07 Å)"}, "shortest_distances_of_other_pairs_Å": {"V–V": 2.94}, "lowest_mixture_of_other_formulas": [{"formula": "V8O15", "space_group": "P-1", "share_of_atoms": 0.548, "formation_energy_eV_per_atom": -2.483, "structure_is_from": "the Materials Project"}, {"formula": "V6O13", "space_group": "C2/m", "share_of_atoms": 0.452, "formation_energy_eV_per_atom": -2.405, "structure_is_from": "the Materials Project"}], "energy_above_that_mixture_meV_per_atom": -11}, "measured": ["Measured on VO2 (phase not stated): band gap 0.67 eV (semiconducting state, below transition).", "Measured on VO2 (monoclinic, P21/c): band gap 0.7 eV (low-temperature semiconducting phase).", "Measured on VO2 (P21/c): density 4.65 g/cm³ (specific gravity).", "Measured on VO2 (P21/c): density 4.68 g/cm³.", "Measured on VO2 (monoclinic, P21/c): density 4.65 g/cm³ (X-ray density).", "Measured on VO2 (alpha, monoclinic, P21/c): formation enthalpy -717.6 kJ/mol, or -2.479 eV/atom (298 K).", "Measured on V2O4 (P21/c): formation enthalpy -342 kcal/mol, or -2.47 eV/atom (298 K).", "Measured on VO2 (P21/c): formation enthalpy -714.1 kJ/mol, or -2.467 eV/atom (298 K).", "Measured on VO2 (P21/c): volume 9.79 Å³/atom (diffraction).", "Measured on VO2 (P21/c): volume 9.84 Å³/atom (diffraction)."], "notes_on_the_results": {"notes": ["Through its 6 O, V shares edges with 3 V, and corners with 6 V (V–O–V 122 to 162°).", "The crystal lies 6 meV per atom above another structure of this formula, one from our own calculations in space group P2_1/c. That structure has a formation energy of −2.465 eV per atom and 9.8 Å³ per atom, and is listed with 12 atoms in its primitive cell. On its own mesh of k-points, that structure's gap is 0.6 eV in r²SCAN+U (a full calculation may find another magnetic order, and a gap that differs by about 1 eV).", "The relaxed crystal is itself among the listed phases, one from the Materials Project, and the Materials Project or the COD lists a sample in its space group.", "The gap depends on the magnetic order: on the k-points of the final runs in r²SCAN+U, an order with opposed spins at +15.6 meV per V has a gap about 0.6 eV wider than the given order's.", "Occupations of the d shells' natural orbitals, out of 1 for each spin, with U = 1 eV on V: V, majority 0.95, 0.35, 0.31, 0.28, 0.26 and minority 0.30, 0.26, 0.18 × 2, 0.10.", "The electrons with a U may settle in several states, and this is the lowest that a search found in this cell.", "The band gap is direct, at Γ. Both edges of the gap belong to the majority spin."]}, "run_times": {"relaxation_and_ground_state": ["The learned potential PET-OMat, first guess at the structure, which DFT may not use (24 atoms): 10 s on 4 vCPUs (AMD EPYC).", "r²SCAN+U single point, 10 runs (24 atoms): from 12 s (24 k-points, spin-polarised, light settings) to 40 s (72 k-points, spin-polarised, light settings) on 4 vCPUs (AMD EPYC), summing to 4.2 min.", "r²SCAN+U single point, 12 runs (spin-polarised): from 8 s (24 atoms, 72 k-points, light settings) to 42 s (48 atoms, 90 k-points) on 16 vCPUs (AMD EPYC), summing to 3.5 min.", "r²SCAN+U search for the lowest filling of the orbitals, 2 runs (24 atoms, spin-polarised, light settings): 15 s (18 k-points) and 36 s (12 k-points) on 4 vCPUs (AMD EPYC).", "r²SCAN+U relaxation, 2 runs (spin-polarised): 20 s (24 atoms, 72 k-points, 8 steps) and 79 s (48 atoms, 54 k-points, 5 steps) on 16 vCPUs (AMD EPYC).", "r²SCAN+U single point with band energies, 2 runs (24 atoms, 180 k-points, spin-polarised): 14 s (bands at 4 k-points) and 29 s (bands at 120 k-points) on 16 vCPUs (AMD EPYC).", "Together these used 1.9 vCPU-hours."]}}